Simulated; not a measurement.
{"formula": "CuMnPdO4", "space_group": "Imma", "property": "band gap", "method": {"name": "HSE06, without phonons or spin–orbit coupling", "program": "dft", "known_error": "In our tests on 44 magnetic insulators of 3d metals, HSE06 missed the measured gap, mostly an edge of absorption, by 0.7 eV on average, and was usually too wide."}, "notes": ["HSE06 can hold up moments and open a false gap in a compound that is really a metal, as many with one d electron or a mixed valence are.", "Coordinates of k are in the reciprocal axes of the conventional cell.", "The remaining notes are on the crystal's structure and ground state.", "r²SCAN binds monovalent Cu in oxides too weakly against divalent Cu and the metal, by about 0.1 eV for each Cu atom in our test against measurement. So it makes Cu₂O unstable against CuO and Cu, though the real one is stable.", "r²SCAN+U can choose the wrong magnetic order, or give one to a crystal that really has none."], "values": {"band_gap_eV": 0.73, "gap_type": "indirect", "valence_top_at": "Γ", "conduction_bottom_at": "zone-boundary point k = (0, 0, 1)", "least_direct_gap_eV": 1.17, "least_direct_gap_at": "zone-boundary point k = (0, 0, 1)", "sizes_of_the_largest_moments_within_atomic_spheres_μB": {"Mn": 3.42}}, "structure": {"cell": {"a": 5.798, "b": 6.017, "c": 8.805}, "sites": [["Cu", "4e", 0, 0.25, 0.6392], ["Mn", "4c", 0.25, 0.25, 0.25], ["Pd", "4a", 0, 0, 0], ["O", "8h", 0, 0.0299, 0.2323], ["O", "8i", 0.2368, 0.25, 0.9996]], "relaxed_in": "r²SCAN+U (U = 1.7 eV on Mn)", "starting_structure": "a calculated one from the Alexandria database"}, "ground_state": {"method": "r²SCAN+U", "program": "dft", "energy_above_hull_meV_per_atom": 100, "band_gap_eV": 0.2, "magnetic_order": "antiferromagnetic"}, "run_times": {"this_property": ["HSE06 single point with band energies, 3 runs (14 atoms, 48 k-points, spin-polarised): from 32 s (bands at 4 k-points) to 47 s (bands at 7 k-points) on 16 vCPUs (AMD EPYC), summing to 1.9 min.", "PBEsol+U single point, 2 runs (14 atoms, 16 k-points, spin-polarised): 8 to 9 s each on 4 vCPUs (AMD EPYC).", "PBEsol+U search for the lowest filling of the orbitals (14 atoms, 16 k-points, spin-polarised, light settings): 8 s on 4 vCPUs (AMD EPYC).", "Together these used 33 vCPU-minutes."]}}